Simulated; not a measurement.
{"formula": "CaH2P2O7", "space_group": "C2/c", "property": "surface energy and band edges", "of": {"face": "(0 0 1)", "termination": "half a plane of Ca, with O at 1.01 Å beneath it as cut"}, "method": {"name": "r²SCAN on a slab", "program": "dft"}, "notes": ["The cut leaves half of one plane on each side, and a face that ends in a whole plane can have very different values.", "The cut breaks 10.1 Ca–O (2.24 to 2.45 Å) bonds per nm², for the two new faces together.", "The slab is bare and stoichiometric. A learned potential (PET-OMat) chose its cut and starting positions, from which r²SCAN relaxed it, with its middle held.", "The remaining notes are on the crystal's structure and ground state.", "The gap in r²SCAN is typically 20 to 30% too narrow, by our tests."], "caution": "Some of these results are doubtful; see the notes after them.", "values": {"surface_energy_J_per_m2": null, "ionisation_energy_eV": null, "electron_affinity_eV": null}, "structure": {"cell": {"a": 7.355, "b": 8.094, "c": 9.81, "beta": 100.97}, "sites": [["Ca", "4a", 0, 0, 0], ["H", "8f", 0.2138, 0.293, 0.1509], ["P", "8f", 0.1643, 0.3849, 0.6907], ["O", "4e", 0, 0.5252, 0.25], ["O", "8f", 0.0918, 0.24, 0.6049], ["O", "8f", 0.1949, 0.1728, 0.174], ["O", "8f", 0.2433, 0.0206, 0.8755]], "relaxed_in": "r²SCAN", "starting_structure": "a calculated one from the Materials Project", "slab": {"atoms": 96, "thickness_A": 19.3, "surface_cell": {"a": 7.36, "b": 8.09, "gamma": 90.0}}}, "ground_state": {"method": "r²SCAN", "program": "dft", "energy_above_hull_meV_per_atom": 0, "magnetic_order": "none"}, "notes_on_the_results": {"notes": ["More than 3.5 Å below the face, neighbouring atoms move 0.7 Å against each other as the slab relaxes, so it may no longer be a piece of this crystal. So its figures are unreliable, and none is given as a value."], "on_the_method": {"known_error": "None applies, since it gives no value."}}, "run_times": {"this_property": ["The learned potential PET-OMat, first guess at the structure, which DFT may not use (24 atoms): 8 s on 4 vCPUs (AMD EPYC).", "The learned potential PET-OMat, screening and relaxations of candidate slabs, 3 runs (at most 128 atoms): from 3.1 min (1 face) to 13 min (12 faces) on 16 vCPUs (AMD EPYC), summing to 20 min.", "r²SCAN relaxation in a fixed cell, 5 runs (6 k-points, cell with vacuum): from 30 s (72 atoms, 8 steps) to 76 s (144 atoms, 7 steps) on 16 vCPUs (AMD EPYC), summing to 4.4 min.", "r²SCAN single point, 8 runs: from 9 s (48 atoms, 3×3×3 k-mesh) to 72 s (144 atoms, 8 k-points, cell with vacuum) on 16 vCPUs (AMD EPYC), summing to 4.1 min.", "r²SCAN single point, 2 runs (24 atoms): 12 s (54 k-points) and 17 s (64 k-points) on 4 vCPUs (AMD EPYC).", "r²SCAN single point with band energies, 2 runs (cell with vacuum): 1.7 min (120 atoms, 9 k-points, bands at 17 k-points) and 2.7 min (144 atoms, 8 k-points, bands at 22 k-points) on 16 vCPUs (AMD EPYC).", "r²SCAN single point with band energies, 2 runs (24 atoms, bands at 1 k-point): 6 s (18 k-points) and 10 s (30 k-points) on 4 vCPUs (AMD EPYC).", "HSE06 single point with band energies (24 atoms, 18 k-points, bands at 1 k-point): 10 s on 16 vCPUs (AMD EPYC).", "HSE06 single point, 2 runs (cell with vacuum): 73 s (72 atoms, 4 k-points) and 1.7 min (96 atoms, 3 k-points) on 16 vCPUs (AMD EPYC).", "Together these used 9.6 vCPU-hours.", "These runs were for 3 cuts of its faces together."]}}